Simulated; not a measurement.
{"material": "anatase TiO₂ with 1 Y for Ti and 1 Ta for Ti in 8 formula units, in the lowest arrangement found, stress-free", "wanted": "its permittivity, soft modes and gap, as a capacitor's dielectric", "series": ["anatase TiO₂ with 1 M for Ti and 1 Ta for Ti in 8 formula units, in the lowest arrangement found, stress-free: M changes", "anatase TiO₂ with 1 Y for Ti in 8 formula units, made neutral, in the lowest arrangement found, stress-free: what makes it neutral changes", "anatase TiO₂ with 1 Y for Ti and 1 M for Ti in 8 formula units, in the lowest arrangement found, stress-free: M changes", "anatase TiO₂ with n times 1 Y for Ti and 1 Ta for Ti, in the lowest arrangement found, stress-free: the share changes"], "method": "Plane-wave PAW DFT in VASP 6.6.1 (a patched build, r10), at 0 K and without spin, in a neutral periodic cell, Ti₆YTaO₁₆. It has a cutoff of 600 eV, mostly the GW potentials, a correction for Pulay stress, and 8 k-points, moved a quarter of a step off Γ. The learned potential PET-MAD relaxed all 3 distinct arrangements of the added and missing atoms. It then searched for distortions from 40 shaken starts, and PBEsol relaxed its lowest 2 minima and went on from the lowest. Each functional relaxed the atoms and the lattice itself, and went on downhill wherever a vibration at Γ was unstable, alone or with a strain, whose stiffness was taken from the learned potential. So only distortions with this cell's period were tried. Force constants are by central differences: along all 69 directions in PBEsol, and along the soft and polar ones (15 in r²SCAN+rVV10 and 18 in the LDA) in the others, with PBEsol's between the rest. Optical permittivities and Born charges are by perturbation theory, which VASP doesn't have for meta-GGAs. So each permittivity that is labelled r²SCAN+rVV10 has that functional's structure and forces, but PBEsol's optical part and Born charges on that structure. For fields of 1 MV/cm, the atoms are relaxed at fixed strain under the field's forces on their zero-field Born charges, with the symmetry that the field leaves. Gaps are on a finer mesh through Γ. A hybrid's is for the r²SCAN+rVV10 structure, as PBEsol's gap there plus the hybrid's change from it on a coarse mesh. The dielectric-dependent hybrid is PBE0 with its share of exact exchange set to 1 over PBEsol's mean optical permittivity there.", "definitions": "Permittivities are relative and at fixed strain, for one domain with classical ions at 0 K, and have no part from moving walls, hopping defects or carriers. a, b and c are the conventional axes of the ideal anatase structure, as this cell deforms them. Where it shears them, values along a, b and c are along the three perpendicular directions that lie nearest to them. A mean is a third of the trace. A numerical range is for every force constant being 0.1 eV/Å² stiffer or softer, and a permittivity is given as over a value where a direction that carries a dipole is too flat to resolve. The permittivity between two fields is the change in electric displacement over the change in field, each applied to the relaxed cell. An axis's soft mode is the lowest transverse vibration that gives at least a tenth of the ions' permittivity along it, or else the one that gives most. Where several give about a tenth, a slight change in the forces can change which that is. A negative frequency is an imaginary one. A polar distortion is one that allows a polarisation which the ions on their ideal sites wouldn't, and may be only a dopant's off-centring. Shifts are from the nearest ideal sites, less the anions' mean shift. Their polarisation has no part from the electrons, and includes that of the atoms that move around a dopant or vacancy, which isn't ferroelectricity. Space groups hold within 0.012 Å, and coordinations are Hoppe's effective ones. A cell's framework is the bonds of the cations on Ti's sites, up to 1.3 times each one's mean length. The cell counts as its phase while it keeps most of the ideal framework's bonds, gains few others, and keeps roughly its shape, so it may be tilted, distorted, or rebuilt around a dopant.", "known_errors": ["Against measurements, where the first method is judged by marks that were set beforehand. In these checks alone, a cell with any polar distortion counts as having a 1/ε of 0, since none of the measured crystals is ferroelectric.", "1/ε of rutile, anatase, SnO₂ and GeO₂ at room temperature, in r²SCAN+rVV10, PBEsol and the LDA: 7 values are off by a mean 27%, 31% and 21%, or with signs −23%, −31% and −19% (mark 20%). That misses.", "1/ε of rutile, titanates and BaZrO₃ under 50 K, in r²SCAN+rVV10, PBEsol and the LDA: 6 values are off by a mean 32%, 49% and 31%, or with signs −27%, −49% and −2.7% (mark 20%). That misses.", "1/ε between undoped oxides or their axes, in r²SCAN+rVV10, PBEsol and the LDA: 20 changes are off by 23%, 24% and 26% of their mean size (mark 50%); the sign is right in 20, 20 and 20 of 20 (mark 80%). That passes. Scored again afterwards, with each polar cell's own permittivity: 20 changes are off by 24%, 26% and 26% of their mean size; the sign is right in 20, 19 and 20 of 20.", "1/ε with doping or alloying, in rutile, perovskites and MgO, where Al in rutile has only a sign, in r²SCAN+rVV10, PBEsol and the LDA: 7 changes are off by 132%, 122% and 136% of their mean size (mark 50%); the sign is right in 8, 5 and 7 of 10 (mark 80%). That misses. Scored again afterwards, with each polar cell's own permittivity: 7 changes are off by 62%, 72% and 63% of their mean size; the sign is right in 8, 6 and 7 of 10.", "SrTiO₃'s permittivity between ±1 MV/cm at room temperature, from a fit that is probably extrapolated, and which of two directions in rutile a field lowers more, in r²SCAN+rVV10, PBEsol and the LDA: 1 value is off by 39%, 54% and 17%, or with signs 39%, 54% and 17% (mark 30%); the sign is right in 1, 1 and 1 of 1 (mark 100%). That misses.", "Undoped oxides' soft modes at room temperature, in r²SCAN+rVV10, PBEsol and the LDA: 11 values are off by a mean 17%, 27% and 15%, or with signs −14%, −27% and −9% (mark 15%). That misses.", "Undoped oxides' lattice constants at room temperature, in r²SCAN+rVV10, PBEsol and the LDA: 12 values are off by a mean 0.2%, 0.3% and 1.2%, or with signs −0.2%, −0.3% and −1.2% (mark 0.5%). That passes.", "Undoped oxides' optical permittivity, which for the first method is PBEsol's on its structure, in r²SCAN+rVV10, PBEsol and the LDA: 7 values are off by a mean 15%, 16% and 15%, or with signs 15%, 16% and 15% (mark 10%). That misses.", "Undoped oxides' gaps, mostly optical ones, in HSE06, the dielectric-dependent hybrid, r²SCAN+rVV10, PBEsol and the LDA: 18 values are off by a mean 8%, 6%, 29%, 42% and 40%, or with signs −2.6%, 3.0%, −29%, −42% and −40% (mark 10%); 11 changes are off by 38%, 20%, 38%, 48% and 43% of their mean size (mark 50%); the sign is right in 10, 11, 10, 9 and 10 of 11 (mark 80%). That passes.", "A ferroelectric cell's permittivity is that of one frozen domain. So a dopant or strain that makes it more polar can lower it here, and yet raise it at room temperature, by bringing the Curie point nearer. No such permittivity has a check against measurements.", "A finer k-mesh moved a soft mode's force constant by up to 0.1 eV/Å² in rutile, anatase and SrTiO₃, which is about 3% of a permittivity of 100, and 30% of one of 1,000. Equivalent axes can differ by as much. Four cases were repeated whole on finer meshes, which moved their gaps by under 1%.", "In the first 63 repeats in Quantum ESPRESSO, with other potentials, PBEsol's 1/ε differed by a median 3%. Soft crystals differed more: KTaO₃'s permittivity was about 330 here and 2,500 there, and BaO's 109 and 75.", "A doped cell is one arrangement, and not an average over them. So the arrangement, and the cell's shape, can decide the sign of a change, and of a trend with the share.", "The learned potential slightly favours polar forms. Of the first 135 cells that were searched again from another seed, two ended lower, by 1 and 4 meV per formula unit. "], "doubts": ["Some of these results are doubtful; see the notes after them."], "static_permittivity_along_a_b_c": {"r²SCAN+rVV10": [57.5, 53.0, 22.9], "PBEsol": [58.4, 58.4, 24.0], "LDA": [155, 49.2, 21.7]}, "mean_static_permittivity": {"r²SCAN+rVV10": 44.5, "PBEsol": 47.0, "LDA": 75.2}, "principal_static_permittivities": {"r²SCAN+rVV10": [21.5, 53.0, 58.9], "PBEsol": [22.5, 58.1, 60.3], "LDA": [21.7, 49.2, 155]}, "optical_permittivity_along_a_b_c": {"PBEsol on the r²SCAN+rVV10 structure": [5.95, 6.14, 5.45], "PBEsol": [5.93, 6.12, 5.45], "LDA": [6.08, 6.22, 5.49]}, "along b (the most polarisable axis in PBEsol)": {"static_permittivity's_numerical_range": {"r²SCAN+rVV10": [51.9, 54.4], "PBEsol": [56.9, 60.4], "LDA": [48.4, 50.0]}, "permittivity_between_fields_of_±1_MV_per_cm": {"r²SCAN+rVV10": 52.6, "PBEsol": 57.0, "LDA": 48.9}, "polarisation_gained_in_each_field_uC_per_cm2": {"r²SCAN+rVV10": [4.63, 4.52], "PBEsol": [4.96, 4.95], "LDA": [4.36, 4.13]}, "energy_stored_in_each_field_J_per_cm3": {"r²SCAN+rVV10": [2.31, 2.23], "PBEsol": [2.46, 2.42], "LDA": [2.19, 2.04]}}, "soft_mode_along_a_b_c_per_cm": {"r²SCAN+rVV10": [131, 137, 270], "PBEsol": [130, 126, 264], "LDA": [30, 147, 267]}, "its_share_of_the_ions'_permittivity": {"r²SCAN+rVV10": [0.22, 0.2, 0.2], "PBEsol": [0.18, 0.2, 0.2], "LDA": [0.46, 0.12, 0.22]}, "the_cell's_lowest_and_highest_optical_vibration_per_cm": {"PBEsol": [48, 905]}, "gap_eV": {"r²SCAN+rVV10": 2.52, "PBEsol": 2.12, "LDA": 2.09, "HSE06": 3.66, "dielectric-dependent hybrid": 3.67}, "dielectric-dependent_hybrid's_share_of_exact_exchange": 0.171, "space_group": {"r²SCAN+rVV10": "P1, with a polar distortion", "PBEsol": "P1, with a polar distortion", "LDA": "P1, with a polar distortion"}, "a_b_c_A": {"r²SCAN+rVV10": [3.846, 3.785, 10.096], "PBEsol": [3.843, 3.784, 10.094], "LDA": [3.802, 3.756, 10.028]}, "angles_deg": {"r²SCAN+rVV10": [90.4, 90.1, 90.0], "PBEsol": [90.4, 90.1, 90.0], "LDA": [90.7, 89.9, 90.0]}, "volume_per_formula_unit_A3": {"r²SCAN+rVV10": 36.74, "PBEsol": 36.7, "LDA": 35.8}, "mean_polar_shift_of_Ti_along_a_b_c_A": {"r²SCAN+rVV10": [-0.016, 0.004, -0.06], "PBEsol": [-0.019, 0.005, -0.057], "LDA": [-0.002, 0.012, -0.058]}, "polarisation_of_the_ions'_shifts_by_formal_charges_uC_per_cm2": {"r²SCAN+rVV10": 5.1, "PBEsol": 5.0, "LDA": 4.9}, "what_explains_them_in_r²SCAN+rVV10": {"by_element": {"Ti": {"mean_bond_A": 1.939, "shortest_bond_A": 1.791, "coordination": 5.7, "largest_shift_A": 0.29, "mean_PBEsol_born_charge_along_a_b_c_e": [6.17, 6.27, 5.24]}, "Y": {"mean_bond_A": 2.214, "shortest_bond_A": 2.137, "coordination": 5.8, "largest_shift_A": 0.07, "mean_PBEsol_born_charge_along_a_b_c_e": [4.16, 3.84, 4.29]}, "Ta": {"mean_bond_A": 1.972, "shortest_bond_A": 1.921, "coordination": 5.9, "largest_shift_A": 0.14, "mean_PBEsol_born_charge_along_a_b_c_e": [7.18, 8.78, 7.01]}, "O": {"largest_shift_A": 0.55, "mean_PBEsol_born_charge_along_a_b_c_e": [-3.02, -3.14, -2.67]}}, "framework's_bonds": {"ideal": 48, "lost": 1, "new": 0}, "valence_edge": {"over_the_mean_potential_at_the_oxygen_cores_eV": 122.35, "elements'_shares": {"O": 0.97}}, "conduction_edge": {"over_the_mean_potential_at_the_oxygen_cores_eV": 124.87, "elements'_shares": {"Ti": 0.92, "Ta": 0.05}}}, "changes": {"from": "anatase TiO₂, stress-free", "1000 over the mean static permittivity": {"r²SCAN+rVV10": 1.5, "PBEsol": 2.0, "LDA": -9.1, "methods_agree_on_the_sign": "no"}, "the permittivity between fields of ±1 MV/cm along the most polarisable axis": {"r²SCAN+rVV10": -4.7, "PBEsol": -5.6, "LDA": -4.2, "methods_agree_on_the_sign": "yes"}, "the gap, in eV": {"r²SCAN+rVV10": -0.03, "PBEsol": -0.02, "LDA": -0.02, "HSE06": -0.03, "dielectric-dependent hybrid": 0.17, "methods_agree_on_the_sign": "no"}}, "r²SCAN+rVV10_structure": {"cell_A": [[3.847, 3.786, -0.015], [3.845, -3.784, 0.009], [0.006, 0.03, -10.096]], "fractional_positions": {"Ti": "0.9990 0.5007 0.5279; 0.2398 0.2630 0.2349; 0.0124 0.0048 0.9960; 0.2475 0.7384 0.7626; 0.7421 0.2325 0.7623; 0.5043 0.4962 0.9957", "Y": "0.4919 0.0075 0.5020", "Ta": "0.7492 0.7532 0.2351", "O": "0.0050 0.5013 0.2364; 0.0142 0.4870 0.7236; 0.0052 0.9954 0.8038; 0.4976 0.0040 0.2806; 0.2676 0.2352 0.0373; 0.2104 0.2893 0.4356; 0.5086 0.9912 0.7324; 0.0013 0.0039 0.1960; 0.2246 0.7494 0.5712; 0.2402 0.7349 0.9616; 0.5052 0.4965 0.8039; 0.7509 0.2738 0.5725; 0.7376 0.7640 0.0366; 0.7793 0.7195 0.4345; 0.7648 0.2590 0.9613; 0.5012 0.4992 0.1963"}}, "notes_on_the_results": {"doubts": ["In r²SCAN+rVV10, PBEsol and the LDA the cell is polar, so its permittivity may be a frozen ferroelectric's, and far from that at room temperature."]}, "run_times": ["a search with the learned potential PET-MAD (24 atoms): 168 s on 16 vCPUs (AMD EPYC).", "PBEsol relaxation in VASP, 3 runs (24 atoms): 149 to 233 s each on 16 vCPUs (AMD EPYC, Intel Xeon).", "PBEsol forces on displaced atoms in VASP, 6 runs (24 atoms): 990 to 1,650 s each on 16 vCPUs (AMD EPYC).", "r²SCAN+rVV10 relaxation in VASP (24 atoms): 805 s on 16 vCPUs (AMD EPYC).", "PBEsol permittivity and Born charges by perturbation theory in VASP, 2 runs (24 atoms): 580 to 717 s each on 16 vCPUs (AMD EPYC).", "r²SCAN+rVV10 forces on displaced atoms in VASP, 4 runs (24 atoms): 804 to 1,083 s each on 16 vCPUs (AMD EPYC, Intel Xeon).", "r²SCAN+rVV10 relaxation under constant forces in VASP, 2 runs (24 atoms): 840 to 914 s each on 16 vCPUs (AMD EPYC, Intel Xeon).", "r²SCAN+rVV10 levels on a fine mesh in VASP (24 atoms): 855 s on 16 vCPUs (AMD EPYC).", "PBEsol relaxation under constant forces in VASP, 2 runs (24 atoms): 154 to 236 s each on 16 vCPUs (AMD EPYC, Intel Xeon).", "PBEsol levels on a fine mesh in VASP, 2 runs (24 atoms): 374 to 388 s each on 16 vCPUs (AMD EPYC).", "LDA relaxation in VASP (24 atoms): 348 s on 16 vCPUs (Intel Xeon).", "LDA forces on displaced atoms in VASP, 3 runs (24 atoms): 215 to 856 s each on 16 vCPUs (AMD EPYC, Intel Xeon).", "LDA permittivity and Born charges by perturbation theory in VASP (24 atoms): 592 s on 16 vCPUs (AMD EPYC).", "LDA relaxation under constant forces in VASP, 2 runs (24 atoms): 226 to 291 s each on 16 vCPUs (AMD EPYC, Intel Xeon).", "LDA levels on a fine mesh in VASP (24 atoms): 410 s on 16 vCPUs (AMD EPYC).", "HSE06 single point in VASP (24 atoms): 1,064 s on 32 vCPUs (AMD EPYC).", "dielectric-dependent hybrid single point in VASP (24 atoms): 1,004 s on 32 vCPUs (AMD EPYC)."]}